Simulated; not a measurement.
{"series": "As on Si's site in different crystals, at a charge of +1, as a scatterer of heat", "what_changes": "the host, in order of its own conductivity", "about": "These values are gathered from the members' own records, and the series may have further members that aren't given here. A pair of members is compared in the methods that have both. The methods disagree on it if two put it in opposite orders, each by more than any stated margin, and it's otherwise too close to tell if one is within that margin. Signs are counted likewise. A percentage is null where the mean size is within the margin. Agreement between methods doesn't show that they're right.", "quantities": [{"quantity": "the thermal resistivity that 1e20 defects per cm³ add at 300 K, in m K/kW", "methods_and_checks": ["Each value is from VASP's force constants in that method, our T-matrix for one defect, and phono3py's Boltzmann equation, with our own sum over the three lowest branches. HSE06 and PBEsol take part of their force constants from r²SCAN, so the three aren't independent. Scattering by free carriers is left out, and for dopants that give them the measured added resistivity is typically four times r²SCAN's. For other impurities r²SCAN's is typically off by a factor of 1.6, either way. Both missed our pass mark of 1.5. Defects nearly always lower the conductivity, so the tally of signs says little here."], "members": [{"member": "Si", "r²SCAN": 4.15, "HSE06": 3.92, "PBEsol": 4.41}, {"member": "β-Si3N4", "note": "Our conductivity of pure β-Si3N4 is 1.5 to 2 times the measured one.", "r²SCAN": 3.66, "HSE06": 3.59, "PBEsol": 4.24}, {"member": "4H-SiC", "note": "It's at 2a (0, 0, 0).", "r²SCAN": 2.22, "HSE06": 2.15, "PBEsol": 2.33}, {"member": "3C-SiC", "r²SCAN": 2.05, "HSE06": 2.01, "PBEsol": 2.2}], "agreement": {"all methods": {"on_each_member's_sign": {"agree": 4, "disagree": 0}, "on_each_pair's_order": {"agree": 6, "disagree": 0}}, "HSE06 against r²SCAN": {"on_each_member's_sign": {"agree": 4, "disagree": 0}, "on_each_pair's_order": {"agree": 6, "disagree": 0}, "mean_difference": -0.103, "mean_absolute_difference_as_percent_of_the_mean_size": 3.4, "mean_absolute_difference_in_changes_between_members_as_percent_of_their_mean_size": 7.4}, "PBEsol against r²SCAN": {"on_each_member's_sign": {"agree": 4, "disagree": 0}, "on_each_pair's_order": {"agree": 6, "disagree": 0}, "mean_difference": 0.275, "mean_absolute_difference_as_percent_of_the_mean_size": 9.1, "mean_absolute_difference_in_changes_between_members_as_percent_of_their_mean_size": 19.6}}}, {"quantity": "the fall in the conductivity, as a mean over directions, at 300 K with 1e20 defects per cm³, in per cent", "methods_and_checks": ["Each value is from VASP's force constants in that method, our T-matrix for one defect, and phono3py's Boltzmann equation, with our own sum over the three lowest branches. HSE06 and PBEsol take part of their force constants from r²SCAN, so the three aren't independent. Scattering by free carriers is left out, and for dopants that give them the measured added resistivity is typically four times r²SCAN's. For other impurities r²SCAN's is typically off by a factor of 1.6, either way. Both missed our pass mark of 1.5. Defects nearly always lower the conductivity, so the tally of signs says little here."], "members": [{"member": "Si", "r²SCAN": 39.8, "HSE06": 39.6, "PBEsol": 36.0}, {"member": "β-Si3N4", "note": "Our conductivity of pure β-Si3N4 is 1.5 to 2 times the measured one.", "r²SCAN": 43.3, "HSE06": 42.7, "PBEsol": 41.1}, {"member": "4H-SiC", "note": "It's at 2a (0, 0, 0).", "r²SCAN": 47.8, "HSE06": 49.4, "PBEsol": 49.2}, {"member": "3C-SiC", "r²SCAN": 49.5, "HSE06": 50.9, "PBEsol": 50.4}], "agreement": {"margin": 1.0, "all methods": {"on_each_member's_sign": {"agree": 4, "disagree": 0}, "on_each_pair's_order": {"agree": 6, "disagree": 0}}, "HSE06 against r²SCAN": {"on_each_member's_sign": {"agree": 4, "disagree": 0}, "on_each_pair's_order": {"agree": 6, "disagree": 0}, "mean_difference": 0.55, "mean_absolute_difference_as_percent_of_the_mean_size": 2.1, "mean_absolute_difference_in_changes_between_members_as_percent_of_their_mean_size": 24.4}, "PBEsol against r²SCAN": {"on_each_member's_sign": {"agree": 4, "disagree": 0}, "on_each_pair's_order": {"agree": 6, "disagree": 0}, "mean_difference": -0.925, "mean_absolute_difference_as_percent_of_the_mean_size": 4.6, "mean_absolute_difference_in_changes_between_members_as_percent_of_their_mean_size": 55.7}}}, {"quantity": "the guest's mean stiffness against being moved alone, as a change in per cent from that of the atom that it replaces", "methods_and_checks": ["Each value is from VASP's force constants in that method, our T-matrix for one defect, and phono3py's Boltzmann equation, with our own sum over the three lowest branches. HSE06 and PBEsol take part of their force constants from r²SCAN, so the three aren't independent. Scattering by free carriers is left out, and for dopants that give them the measured added resistivity is typically four times r²SCAN's. For other impurities r²SCAN's is typically off by a factor of 1.6, either way. Both missed our pass mark of 1.5."], "members": [{"member": "Si", "r²SCAN": -11.0, "HSE06": -9.0, "PBEsol": -10.0}, {"member": "β-Si3N4", "note": "Our conductivity of pure β-Si3N4 is 1.5 to 2 times the measured one.", "r²SCAN": 13.0, "HSE06": 15.0, "PBEsol": 11.0}, {"member": "4H-SiC", "note": "It's at 2a (0, 0, 0).", "r²SCAN": 10.0, "HSE06": 12.0, "PBEsol": 10.0}, {"member": "3C-SiC", "r²SCAN": 9.0, "HSE06": 11.0, "PBEsol": 8.0}], "agreement": {"margin": 2.0, "all methods": {"on_each_member's_sign": {"agree": 4, "disagree": 0}, "on_each_pair's_order": {"agree": 4, "disagree": 0, "too_close_to_tell": 2}}, "HSE06 against r²SCAN": {"on_each_member's_sign": {"agree": 4, "disagree": 0}, "on_each_pair's_order": {"agree": 5, "disagree": 0, "too_close_to_tell": 1}, "mean_difference": 2.0, "mean_absolute_difference_as_percent_of_the_mean_size": 18.6, "mean_absolute_difference_in_changes_between_members_as_percent_of_their_mean_size": 0.0}, "PBEsol against r²SCAN": {"on_each_member's_sign": {"agree": 4, "disagree": 0}, "on_each_pair's_order": {"agree": 4, "disagree": 0, "too_close_to_tell": 2}, "mean_difference": -0.5, "mean_absolute_difference_as_percent_of_the_mean_size": 9.3, "mean_absolute_difference_in_changes_between_members_as_percent_of_their_mean_size": 13.7}}}]}